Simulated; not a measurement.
{"formula": "ZnInGaSeS3", "space_group": "P1", "property": "dielectric response", "method": {"name": "r²SCAN perturbation theory, at 0 K", "program": "dft", "known_error": "In our tests against measurements, in r²SCAN, electronic permittivities of main-group and closed-shell compounds were typically 4% too high (65 crystals), and static ones under 20 were 4% off (85, mostly measured at room temperature)."}, "notes": ["The indices and the reflectance, at normal incidence, hold well below the gap and above the vibrations, and the polarisability is by Clausius and Mossotti's relation. A single permittivity is a mean over directions, and the single index and the reflectance follow from the mean electronic permittivity. The principal indices are listed lowest first, and the birefringence is their spread.", "Tensors have x along a and y in the plane of a and b, and a Born tensor is that of the atom at its site's listed position, with a row for each direction of the field. An element's sites are numbered in the structure's order.", "The listed frequencies are harmonic, at Γ and transverse, with each degenerate set given once. Stability away from Γ wasn't calculated.", "The static permittivity is for a cell that keeps its shape, so it leaves out any part from a piezoelectric strain.", "The remaining notes are on the crystal's structure and ground state.", "The gap in r²SCAN is typically 20 to 30% too narrow, by our tests."], "caution": "Some of these results are doubtful; see the notes after them.", "structure": {"cell": {"a": 5.581, "b": 5.582, "c": 6.551, "alpha": 114.32, "beta": 114.32, "gamma": 90.82}, "sites": [["Zn", "1a", 0, 0, 0], ["In", "1a", 0.4949, 0.5093, 0.0043], ["Ga", "1a", 0.2546, 0.7648, 0.5099], ["Se", "1a", 0.8902, 0.3761, 0.2872], ["S", "1a", 0.1104, 0.1101, 0.7368], ["S", "1a", 0.367, 0.8976, 0.2684], ["S", "1a", 0.6203, 0.6408, 0.7368]], "relaxed_in": "r²SCAN", "starting_structure": "a calculated one from the Open Quantum Materials Database"}, "values": {"static_permittivity": 9.11, "electronic_permittivity": 5.73, "ionic_permittivity": 3.38, "refractive_index": 2.39, "principal_refractive_indices": [2.377, 2.396, 2.407], "birefringence": 0.03, "reflectance_below_the_gap": 0.169, "electronic_polarisability_Å3_per_formula_unit": 24.1, "static_permittivity_tensor": [[8.95, -0.22, 0.21], [-0.22, 9.05, 0.13], [0.21, 0.13, 9.31]], "electronic_permittivity_tensor": [[5.7, -0.06, 0.02], [-0.06, 5.72, -0.01], [0.02, -0.01, 5.77]], "born_charges_e": [{"site": "Zn", "mean": 2.06, "tensor": [[2.18, 0.29, -0.02], [-0.34, 2.13, 0.03], [-0.04, 0.04, 1.87]]}, {"site": "In", "mean": 2.87, "tensor": [[2.91, -0.48, 0.04], [0.42, 2.97, -0.02], [0.06, -0.04, 2.72]]}, {"site": "Ga", "mean": 2.62, "tensor": [[2.39, 0.23, 0], [-0.21, 2.4, 0], [0.06, 0.04, 3.08]]}, {"site": "Se", "mean": -1.63, "tensor": [[-1.69, 0.31, -0.44], [0.36, -1.56, -0.43], [-0.45, -0.44, -1.64]]}, {"site": "S1", "mean": -1.97, "tensor": [[-1.86, -0.35, 0.33], [-0.3, -2.03, -0.46], [0.4, -0.52, -2.02]]}, {"site": "S2", "mean": -1.99, "tensor": [[-2.05, 0.34, 0.54], [0.38, -1.92, 0.44], [0.47, 0.4, -1.99]]}, {"site": "S3", "mean": -1.97, "tensor": [[-1.89, -0.33, -0.45], [-0.31, -1.99, 0.43], [-0.5, 0.51, -2.02]]}], "infrared_active_frequencies_cm-1": [83, 88, 96, 108, 115, 150, 187, 208, 215, 243, 246, 249, 298, 301, 327, 331, 344, 345], "permittivity_that_each_adds": [0.23, 0.08, 0.32, 0.02, 0.0, 0.3, 0.04, 0.28, 0.23, 0.33, 0.02, 0.1, 0.6, 0.3, 0.3, 0.09, 0.07, 0.05], "other_optical_frequencies_cm-1": [], "highest_polar_longitudinal_frequency_cm-1": 369}, "ground_state": {"method": "r²SCAN", "program": "dft", "energy_above_hull_meV_per_atom": 12, "magnetic_order": "none"}, "notes_on_the_results": {"notes": ["The k-mesh may be coarse for the vibrations. It wasn't refined further, since a small error in their forces would change the static permittivity by under 4%.", "Of the 3.38 that the ions add to the mean permittivity, 0.60 comes from the vibration at 298 cm⁻¹ (kinetic energy 77% S and 13% In), 0.33 from that at 243 cm⁻¹ (41% S, 22% Zn, 18% Ga and 10% In) and 0.32 from that at 96 cm⁻¹ (36% S, 28% In and 26% Ga). The lowest vibration that adds 0.1 or more is at 83 cm⁻¹ (34% Se, 29% In, 16% Zn and 13% S), and adds 0.23. The polar vibrations' mean frequency, weighted by what each adds and taken over inverse squares, is 162 cm⁻¹.", "The lowest optical vibration's kinetic energy is 34% Se, 29% In, 16% Zn and 13% S, and the highest one's 87% S and 12% Ga."]}, "run_times": {"this_property": ["r²SCAN DFPT Γ-point phonons, permittivity and Born charges with their ground state (7 atoms, 100 k-points, further k-points of its own for the field's response): 52 s on 16 vCPUs (AMD EPYC)."]}}